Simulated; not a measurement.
{"formula": "C11H12O7S", "space_group": "P2_1/m", "property": "relaxed structure and formation energy", "method": {"name": "r²SCAN+rVV10", "program": "dft", "known_error": "On molecular and organic crystals with hydrogen in our tests, none with a Hubbard U, it put 14 formation energies 0.1 eV per atom below their measured enthalpies, and made volumes 5% too small, on average. Its competing phases and elements may have used any of our builds. Put on one zero, their energies agreed within 0.13 meV per atom in nine of ten, but about one magnetic run in fifty ended in another state."}, "notes": ["The hull is built from a list of measured and predicted phases of these elements, in the same method. Most of those were relaxed by a learned potential and then loosely by DFT, which in a few left the potential's cell as it was.", "The formation energy leaves out zero-point energy, which matters with so much hydrogen.", "The cohesive energy is relative to free atoms, and not to free molecules.", "An organic compound can lie far above the hull and still keep, since its bonds change only over high barriers.", "The groups are judged by their atoms' distances, and leave out bonds to metals.", "A label such as C1 counts that element's sites, in the structure's order.", "The formation energy is relative to graphite, H₂ molecules, O₂ molecules and orthorhombic S₈.", "Our list of phases has no other structure of this formula, so none was compared.", "In a crystal of molecules, the gap in r²SCAN+rVV10 was typically 35 to 45% narrower than by G₀W₀ in our tests."], "values": {"formation_energy_eV_per_atom": -0.519, "energy_above_hull_meV_per_atom": 168, "cohesive_energy_eV_per_atom": 4.9, "band_gap_eV": 3.5, "gap_is_direct": false, "least_direct_gap_eV": 3.53, "density_g_per_cm3": 1.63, "volume_Å3_per_atom": 9.5, "magnetic_order": "none", "covalent_groups_of_non_metals_per_formula_unit": {"C9H6O6": 1, "C2H6OS": 1}, "dimensions_of_bonding": 0, "is_polar": false, "nearest_neighbours_Å": {"H–O": 0.99, "C–H": 1.08, "C–O": 1.22, "C–C": 1.39, "O–S": 1.53}, "neighbours": {"C1, C4 and C9": "2 O at 1.22 to 1.33 Å (122 to 124° apart) and 1 C at 1.48 to 1.49 Å", "C2, C6 and C7": "1 H at 1.08 to 1.09 Å and 2 C at 1.39 to 1.40 Å (C–C–C 119 to 121°)", "C3, C5 and C8": "3 C at 1.39 to 1.49 Å", "C10": "3 H at 1.09 Å and 1 S at 1.78 Å", "H1, H4 and H6": "1 O at 0.99 to 1.01 Å, facing 1 O at 1.54 to 1.63 Å (O–H···O 160 to 173°)", "H2, H3, H5, H7, H8 and H9": "1 C at 1.08 to 1.09 Å", "O1, O2 and O4": "1 H at 0.99 to 1.01 Å and 1 C at 1.31 to 1.33 Å", "O3, O5 and O6": "1 C at 1.22 to 1.23 Å", "O7": "1 S at 1.53 Å", "S": "1 O at 1.53 Å and 2 C at 1.78 Å"}, "lowest_mixture_of_other_formulas": [{"formula": "H2O", "space_group": "R-3", "share_of_atoms": 0.581, "formation_energy_eV_per_atom": -1.067, "structure_is_from": "the Materials Project"}, {"formula": "C", "share_of_atoms": 0.339}, {"formula": "CO2", "space_group": "Pa-3", "share_of_atoms": 0.048, "formation_energy_eV_per_atom": -1.384, "structure_is_from": "the Materials Project"}, {"formula": "S", "share_of_atoms": 0.032}], "energy_above_that_mixture_meV_per_atom": 168}, "structure": {"cell": {"a": 8.612, "b": 6.501, "c": 10.589, "beta": 96.73}, "sites": [["C", "2e", 0.0164, 0.25, 0.2926], ["C", "2e", 0.0821, 0.25, 0.5285], ["C", "2e", 0.1317, 0.25, 0.4078], ["C", "2e", 0.1473, 0.25, 0.7667], ["C", "2e", 0.1934, 0.25, 0.6357], ["C", "2e", 0.2904, 0.25, 0.3946], ["C", "2e", 0.3519, 0.25, 0.6214], ["C", "2e", 0.4012, 0.25, 0.5012], ["C", "2e", 0.571, 0.25, 0.4877], ["C", "4f", 0.3651, 0.5436, 0.1146], ["H", "2e", -0.0058, 0.25, 0.111], ["H", "2e", 0.3282, 0.25, 0.3011], ["H", "2e", 0.4375, 0.25, 0.7045], ["H", "2e", 0.7116, 0.25, 0.3596], ["H", "2e", 0.9582, 0.25, 0.5392], ["H", "2e", 0.9644, 0.25, 0.8566], ["H", "4f", 0.3221, 0.5656, 0.2066], ["H", "4f", 0.3186, 0.0961, 0.0681], ["H", "4f", 0.4928, 0.5446, 0.1243], ["O", "2e", -0.0058, 0.25, 0.7679], ["O", "2e", 0.0797, 0.25, 0.1856], ["O", "2e", 0.2421, 0.25, 0.8623], ["O", "2e", 0.5977, 0.25, 0.3668], ["O", "2e", 0.6733, 0.25, 0.5774], ["O", "2e", 0.8743, 0.25, 0.2947], ["O", "2e", 0.8814, 0.25, 0.9867], ["S", "2e", 0.7038, 0.25, 0.9881]], "relaxed_in": "r²SCAN+rVV10", "before_relaxation": {"source": "a measured one from the Crystallography Open Database", "space_group": "P2_1/m", "cell": {"a": 8.744, "b": 6.836, "c": 10.711, "beta": 96.19}, "sites": [["C", "2e", 0.0139, 0.25, 0.2999], ["C", "2e", 0.0831, 0.25, 0.5324], ["C", "2e", 0.1304, 0.25, 0.4115], ["C", "2e", 0.1514, 0.25, 0.7677], ["C", "2e", 0.1942, 0.25, 0.6362], ["C", "2e", 0.2864, 0.25, 0.3959], ["C", "2e", 0.3495, 0.25, 0.6197], ["C", "2e", 0.3966, 0.25, 0.4996], ["C", "2e", 0.5646, 0.25, 0.4852], ["C", "4f", 0.3528, 0.5539, 0.113], ["H", "2e", 0.002, 0.25, 0.132], ["H", "2e", 0.3171, 0.25, 0.3155], ["H", "2e", 0.4227, 0.25, 0.6894], ["H", "2e", 0.686, 0.25, 0.36], ["H", "2e", 0.979, 0.25, 0.5433], ["H", "2e", 0.982, 0.25, 0.848], ["H", "4f", 0.3137, 0.5713, 0.1927], ["H", "4f", 0.3158, 0.0677, 0.0764], ["H", "4f", 0.4632, 0.5522, 0.1249], ["O", "2e", 0.0016, 0.25, 0.7721], ["O", "2e", 0.0743, 0.25, 0.1928], ["O", "2e", 0.245, 0.25, 0.8594], ["O", "2e", 0.5911, 0.25, 0.3654], ["O", "2e", 0.6644, 0.25, 0.572], ["O", "2e", 0.8764, 0.25, 0.3053], ["O", "2e", 0.8852, 0.25, 0.9914], ["S", "2e", 0.7108, 0.25, 0.9886]]}}, "measured": ["Measured at 298 K: a = 8.744 Å, b = 6.836 Å, c = 10.711 Å and β = 96.19° (Acta Crystallographica E, 2008; COD 2218685). The relaxed volume is 7.5% smaller. In the measured cell, the relaxed fractional coordinates put every atom but H within 0.13 Å of its measured place, and every H within 0.27 Å. A measured place of H is often rough, above all where it was found with X-rays, which hardly see H and put it too near the atom that it is bonded to."], "notes_on_the_results": {"notes": ["DFT reaches this structure both by itself and after a learned potential has taken the relaxation's first steps. No distortion of lower symmetry was looked for, except any that an order of spins or orbitals brings, so the crystal may be unstable against one.", "Its volume ends 8% smaller than in the measured structure from which it began. The calculation leaves out thermal and zero-point expansion.", "The strongest bonds, judged by their lengths, form separate C₉H₆O₆ and C₂H₆OS groups, and the shortest contact between those is H–O at 1.54 Å. Between atoms other than H it is O–O at 2.55 Å.", "No moments survive from a start with parallel spins.", "The band gap is indirect, from a point near k = (0.37, 0.13, −0.28) to the zone-boundary point k = (0, 0, 0.5). The least direct gap lies at Γ. Here k is in the reciprocal axes of the conventional cell."]}, "run_times": {"relaxation_and_ground_state": ["The learned potential PET-MAD, first guess at the structure, which DFT may not use (62 atoms): 25 s on 4 vCPUs (Intel Xeon).", "r²SCAN+rVV10 single point, 2 runs (62 atoms, 18 k-points, spin-polarised): 7 s each on 16 vCPUs (AMD EPYC).", "r²SCAN+rVV10 relaxation, 5 runs (62 atoms): from 9 s (12 k-points, 5 steps) to 28 s (12 k-points, 10 steps) on 16 vCPUs, summing to 88 s.", "r²SCAN+rVV10 single point with band energies, 2 runs (62 atoms, 18 k-points): 7 s (bands at 31 k-points) and 13 s (bands at 55 k-points) on 16 vCPUs (AMD EPYC).", "Together these used 34 vCPU-minutes."]}}